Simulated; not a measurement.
{"step": "Zn(C2H5)* + MoF5* → Zn(C2H5)F* + MoF4*", "face": "Mo(110)", "about": "Part of a network of reactions for the thermal atomic layer deposition of Mo on itself. The slab was cut from the crystal at rev-vdW-DF2's lattice (a = 3.149 Å), and is 6.7 Å thick, with its lowest 50% of atoms held. In rev-vdW-DF2's tests of this slab with Cl, CO and an adatom, a finer k-mesh than the energies' moved an energy of adsorption by up to 0.03 eV (1.5%), a wider cell (where the site was the same) by 0.02 eV (0.8%), and more held layers by 0.02 eV (0.9%), where the percentages are of those energies' mean size. ", "method": "Plane-wave PAW DFT in our DFT code. rev-vdW-DF2 made the structures and vibrations, from starts that learned potentials proposed, and r²SCAN+rVV10, optB88-vdW and RPBE are single points on those structures. optB88-vdW is close kin to rev-vdW-DF2, so their agreement shows little, and RPBE has no dispersion, so it binds large fragments too weakly. A star marks what is adsorbed. Each fragment is alone in its cell on a clean face, where a film that grows is crowded and rough. Energies are electronic, with no zero-point energy unless they say so. The slab is Mo64, with its lowest 32 atoms held, in a cell of 1.12 nm² by 25 Å, with a dipole correction. Its k-mesh is 2×2 shifted for structures and 3×3 for energies, which are extrapolated from a Gaussian smearing of 0.2 eV. Each energy had a search for lower electronic states. rev-vdW-DF2's also tested for a magnet, and the other methods have spin only where it found one. Reactants and products are each at their lowest found, and apart, from runs that aren't among those timed here. For a metal complex that any cycle doses, a whole silane, H2, O2, O3 and N2O, that is only among the forms in which it lands from the gas.", "search": "The learned potential PET-MAD began 36 scans and 80 guesses with the bonds half made, and refined the lowest.", "known_errors": ["Against 9 binding energies of H, O and small molecules on Ru, Rh and Ir, derived from measurements, the mean absolute error was 0.33 eV (29% of the mean size) in rev-vdW-DF2, 0.49 (43%) in r²SCAN+rVV10, 0.33 (29%) in optB88-vdW and 0.29 (25%) in RPBE. In rev-vdW-DF2, all of them were too strong. RPBE's error is mostly that of NH₃ and two alkanes, which it binds too weakly or not at all. In rev-vdW-DF2, 7 differences between them of over 0.2 eV (0.61 on average) were 25% off, and 100% had the right sign. So rev-vdW-DF2 missed our pass mark (0.2 eV and 25%, with differences under 50% off and 85% right in sign). Trends between faces are barely tested. No measured case had a halogen, a precursor or a large ligand, or was on Mo or a compound.", "In all 26 whole reactions that were checked against tabulated enthalpies (of metal halides, carbonyls and RuO₄), all four methods put the way from the gaseous precursor to the film too far uphill, by a mean 1.6 to 1.9 eV a molecule (47% to 57% of the mean size). Their spread doesn't show this error, and how it's shared among the steps is unknown.", "A random 162 steps were searched again on PET-MAD alone, about three times as hard and from another seed. In rev-vdW-DF2 its top was over 0.1 eV lower (about 14% of a typical barrier) in 24, and that much higher in 11. Only 10 of the lower ones were converged saddles that lead to the products, and those were at most 0.5 eV lower.", "As a test of the program alone, VASP made r²SCAN+rVV10 single points on the same structures for 1099 steps of smaller fragments without spin. Its barriers differed from our DFT code's by a mean 0.004 eV (0.6% of their mean size), and by at most 0.03."], "outcome": "Its barrier is unknown, which doesn't show that the step is slow. The search with the potential found no path from these reactants to these products.", "reaction_energy_eV": {"rev-vdW-DF2": -0.21, "r²SCAN+rVV10": -0.21, "optB88-vdW": -0.16, "RPBE": 0.46, "range": "0.67 eV, 258% of their mean size (0.05 eV without RPBE)", "signs": "differ, but only by RPBE's"}, "run_times": ["a search for a fragment's poses with the learned potential PET-MAD (72 atoms): 398 s on 16 vCPUs (AMD EPYC).", "a search for a step's saddles with the learned potential PET-MAD (78 atoms): 1,186 s on 16 vCPUs (AMD EPYC)."]}